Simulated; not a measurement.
{"formula": "Mn4Si7", "space_group": "P-4c2", "property": "relaxed structure and formation energy", "method": {"name": "r²SCAN", "program": "dft", "known_error": "On alloys and other crystals with few anions or none in our tests, it missed measured formation enthalpies by 0.05 eV per atom and volumes by 1.5% on average. Its competing phases and elements may have used one too. Put on one zero, their energies agreed within 0.13 meV per atom in nine of ten, but about one magnetic run in fifty ended in another state."}, "notes": ["A learned potential took the relaxation's first steps, and DFT finished it. No distortion of lower symmetry was looked for, except any that an order of spins or orbitals brings, so the crystal may be unstable against one.", "The hull is built from a list of measured and predicted phases of these elements, in the same method. Most of those were relaxed by a learned potential and then loosely by DFT, which in a few left the potential's cell as it was.", "In our tests the cohesive energies of 22 transition metals missed by 0.4 eV per atom on average, and a compound carries its elements' errors in proportion.", "A label such as Mn1 counts that element's sites, in the structure's order.", "The formation energy is relative to antiferromagnetic δ-Mn (lower in r²SCAN than its usual form) and diamond Si.", "A real form can lie above another if it is made at high pressure or temperature. DFT can also misrank two forms, as r²SCAN puts rutile above anatase, and hcp Co above bcc.", "In an intermetallic compound, boride, carbide or silicide of a transition metal, the gap in r²SCAN can be too wide as well as too narrow.", "r²SCAN can choose the wrong magnetic order, or give one to a crystal that really has none."], "structure": {"cell": {"a": 5.463, "c": 17.193}, "sites": [["Mn", "2a", 0, 0, 0.25], ["Mn", "2c", 0, 0, 0], ["Mn", "4h", 0.5, 0.5, 0.1303], ["Mn", "4i", 0, 0.5, 0.0651], ["Mn", "4i", 0, 0.5, 0.3086], ["Si", "4e", 0.3339, 0.3339, 0.25], ["Si", "8j", 0.1593, 0.3219, 0.6827], ["Si", "8j", 0.1561, 0.1977, 0.3868], ["Si", "8j", 0.2282, 0.3462, 0.9604]], "relaxed_in": "r²SCAN", "before_relaxation": {"source": "a measured one from the Crystallography Open Database", "space_group": "P-4c2", "cell": {"a": 5.526, "c": 17.516}, "sites": [["Mn", "2a", 0, 0, 0.25], ["Mn", "2c", 0, 0, 0], ["Mn", "4h", 0.5, 0.5, 0.1294], ["Mn", "4i", 0, 0.5, 0.0651], ["Mn", "4i", 0, 0.5, 0.3086], ["Si", "4e", 0.3313, 0.3313, 0.25], ["Si", "8j", 0.1558, 0.3227, 0.6819], ["Si", "8j", 0.1571, 0.2015, 0.3875], ["Si", "8j", 0.2274, 0.3452, 0.962]]}}, "values": {"formation_energy_eV_per_atom": -0.24, "energy_above_hull_meV_per_atom": 18, "cohesive_energy_eV_per_atom": 4.39, "band_gap_eV": 1.0, "gap_is_direct": false, "least_direct_gap_eV": 1.07, "density_g_per_cm3": 5.39, "volume_Å3_per_atom": 11.66, "magnetic_order": "ferrimagnetic", "kind_of_order_is_decided_in_this_method": true, "net_moment_μB_per_formula_unit": 0.0, "dimensions_of_bonding": 3, "is_polar": false, "nearest_neighbours_Å": {"Mn–Si": 2.27}, "neighbours": {"Mn1": "10 Si (4 at 2.28, 2 at 2.58 and 4 at 2.73 Å) and 4 Mn at 2.91 Å", "Mn2, Mn3 and Mn4": "8 Si at 2.29 to 2.52 Å and 4 Mn at 2.93 to 2.95 Å", "Mn5": "8 Si at 2.27 to 2.57 Å and 4 Mn (2 at 2.91 and 2 at 2.93 Å)", "Si1 and Si2": "5 Mn at 2.27 to 2.58 Å and 5 Si at 2.41 to 2.71 Å", "Si3": "5 Mn at 2.29 to 2.73 Å and 7 Si at 2.46 to 2.88 Å", "Si4": "4 Mn at 2.31 to 2.44 Å and 6 Si at 2.58 to 2.83 Å"}, "lowest_mixture_of_other_formulas": [{"formula": "MnSi", "space_group": "P2_13", "share_of_atoms": 0.727, "formation_energy_eV_per_atom": -0.332, "structure_is_from": "the Materials Project"}, {"formula": "Si", "share_of_atoms": 0.273}], "energy_above_that_mixture_meV_per_atom": 1}, "measured": ["Measured at an unlisted temperature: a = 5.526 Å and c = 17.516 Å (Gottlieb et al., Journal of Alloys and Compounds 361, 13, 2003; COD 1533427). The relaxed volume is 4.1% smaller. In the measured cell, the relaxed fractional coordinates put every atom within 0.03 Å of its measured place.", "Measured: band gap 0.6 eV (from intrinsic conduction above 500 C, compositions MnSi1.73 to MnSi1.75).", "Measured: density 5.186 g/cm³ (tetragonal Mn4Si7 type).", "Measured: formation enthalpy -308.5 kJ/mol (298 K).", "Measured: formation enthalpy -73.7 kcal/mol (tetragonal, 298 K).", "Measured on Mn4Si7 (P-4c2): smallest direct gap 0.9 eV (film, optical absorption).", "Measured: volume 12.16 Å³/atom (diffraction).", "Measured: volume 12.12 Å³/atom (diffraction)."], "notes_on_the_results": {"notes": ["The crystal lies 18 meV per atom above another structure of this formula, one from our own calculations in space group C2/m. That structure has a formation energy of −0.258 eV per atom and 11.6 Å³ per atom, and is listed with 22 atoms in its primitive cell. On its own mesh of k-points, that structure's gap is 0.8 eV in r²SCAN (a full calculation, which looks between those k-points, may find it up to 1 eV narrower, or closed).", "The relaxed crystal is itself among the listed phases, one from the Materials Project, and the Materials Project or the COD lists a sample in its space group.", "The band gap is indirect, from M to X. Both edges of the gap belong to the spin of the positive moments. The least direct gap within one spin lies at Γ."]}, "run_times": {"relaxation_and_ground_state": ["The learned potential PET-OMat, first guess at the structure, which DFT may not use (44 atoms): 14 s on 4 vCPUs (AMD EPYC).", "r²SCAN single point, with its SCF unconverged, 10 runs (44 atoms, spin-polarised): from 6.0 min (18 k-points) to 15 min (16 k-points, light settings) on 4 vCPUs, summing to 1.7 h.", "r²SCAN single point, 45 runs (44 atoms, spin-polarised): from 70 s to 7.8 min (both of those: 16 k-points, light settings) on 16 vCPUs, summing to 2.2 h.", "r²SCAN single point, 31 runs (44 atoms, 16 k-points, spin-polarised, light settings): 1.8 to 54 min each on 4 vCPUs, summing to 5.5 h.", "r²SCAN single point, 6 runs (44 atoms, 16 k-points, spin-polarised, light settings): 6 to 31 s each on one H100 GPU, summing to 2.2 min.", "r²SCAN relaxation, 2 runs (44 atoms, 18 k-points): 35 s (5 steps) and 3.3 min (spin-polarised, 6 steps) on 4 vCPUs.", "r²SCAN single point, 4 runs (44 atoms): from 19 s (16 k-points, light settings) to 70 s (100 k-points) on 4 vCPUs, summing to 3.3 min.", "r²SCAN single point, 2 runs (spin-polarised): 50 s (44 atoms, 100 k-points) and 2.1 min (88 atoms, 18 k-points, light settings) on 16 vCPUs.", "r²SCAN single point, 2 runs (spin-polarised): 4 s (44 atoms, 36 k-points, light settings) and 8 s (88 atoms, 50 k-points) on one H100 GPU.", "r²SCAN single point with band energies (44 atoms, 100 k-points, bands at 26 k-points, spin-polarised): 5 s on one H100 GPU.", "r²SCAN single point with band energies (44 atoms, 100 k-points, bands at 10 k-points, spin-polarised): 69 s on 16 vCPUs (Intel Xeon).", "Together these used 66 vCPU-hours and 2.4 min of an H100."]}}